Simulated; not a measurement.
{"series": "Guests put into the same voids of amorphous Ta₄₀W₃₅Si₂₅, in which only the guest changes", "guest": "Ge", "host": "amorphous Ta₄₀W₃₅Si₂₅", "what": "One extra Ge atom, put in turn into each cell's roomiest void and the roomiest that lies 4.5 Å or more from that, and the lowest way that was found out of the place in which it comes to rest. That can be the site of a host atom, which it has pushed away. These are single hops, often uphill or with neighbours moving too, and not a path across the film.", "method": "Plane-wave PAW DFT in our DFT code, in neutral cells at the host's own lattice, with a Gaussian smearing of 0.1 eV and no vibrational terms. r²SCAN relaxed the atoms to about 0.025 eV/Å, and ran climbing-image elastic bands to 0.06, at the one k-point (¼, ¼, ¼) and without the program's default test that a top has only one unstable direction. Its energies are single points with a search for lower electronic states, on a shifted 2×2×2 mesh, with a smooth cutoff centred on 510 eV, and are extrapolated to no smearing. PBEsol and RPBE have the same structures, scaled to the host's volume in that functional, with no relaxation or search of their own, so a very low barrier can come out negative. They start from r²SCAN's state, or for a foreign guest from V to Ni afresh, with a moment on it.", "search": "The learned potential PET-MAD-S 1.6 let the guest fall, up to six times, to any lower state that it found within 2 Å or behind a barrier under 0.3 eV. It then pulled it in up to 16 directions until it rested in a well 2 Å or more away, and relaxed up to six of those paths. r²SCAN ran up to four of the lowest. From r²SCAN's start, another learned potential then made bands to up to 32 points around the guest, and r²SCAN ran up to three of the lowest. Where r²SCAN met a lower start, both searches proposed again from there, for up to six rounds in all. r²SCAN's lowest band from the last start that moves the guest 1.8 Å or more is given, with any that ends in a well preferred.", "definitions": "The solution energy is the cell's with the guest, less the host's and that of an atom of the guest's element. Where the host relaxed to a lower state once the guest was taken out, that state is the reference (host_settled_by_eV). The barrier is the path's top over its start, and the top over the element is the sum of those two. Any settling of the glass along the path counts in its top and end. Where the guest's resting place includes the chief moves of a still lower state, which the same cell reached once a guest was taken out in another run, that one is the reference (host_settled_in_another_run_by_eV). An element's reference is its crystal, relaxed in each functional: diamond-type Ge. A rate is (kT/h) exp(−barrier/kT), with that prefactor assumed, for a guest that is already at the start. It ignores the hop back, and so is no rate of diffusion. Neighbours lie within 0.45 Å of the sum of the two covalent radii. Charges and volumes are Bader's, and are null where the program warned of unstable basins at or beside the guest, and for Be, whose charges proved erratic. Moments are Hirshfeld's, and in a host that is otherwise no magnet a small one on the cell alone may be an artefact. atoms_near lists those within 3.6 Å of the guest, by their x, y and z from it in Å. band is at the one k-point, and gives each image's distance of the guest from its start in Å, and its energy in eV. Of the other bands, an unfinished one was usually stopped as too high, so its top is no saddle, and one to no well ends under 0.05 eV below its top. band's_warnings are the program's own codes. estimated_change_at_a_relaxed_volume_eV comes from the pressures and the bulk modulus, and isn't included in any value.", "lab_check": "This missed its check. It rests on three loose measurements of Cu's activation energy, with a mark of 25% on average. The last probably includes the energy of solution, and our mean top over the element is 58% under it. We found no value that we could use for amorphous Ta–N, Ta–Si–N, Ti–Si–N, W–N or a carbide. In 32 scored cases in metallic glasses the same barrier was on average 53% off, and too low in all. So these single hops' barriers and rates shouldn't be taken for those of long-range diffusion. No solution energy was checked.", "known_errors": "Sites differ, so in nitrides and carbides a case's mean solution energy has a standard error of about 0.24 eV (34% of its typical size), and its mean barrier one of 0.23 eV (18%). In other hosts those are 0.16 eV (26%) and 0.18 eV (16%). A missed path leaves a barrier too high, and a missed site leaves a solution energy too high and usually its barrier too low. A settling of the glass that no run exposed counts as binding, and leaves a solution energy too low. The later rounds of the search lowered the first round's top by over 0.1 eV in 161 of 791 voids. In 5% of hops the motion across the top is chiefly the host's, so the barrier of the guest's own step may differ. In 15 cases, a search twice as hard from another seed moved 90 solution energies by a mean of 0.24 eV (31% of their mean size): 22 down and 14 up by over 0.1 eV, and at worst by 2.0. It moved 88 barriers by a mean of 0.29 eV (22% of their mean size): 22 down and 24 up by over 0.1 eV, and at worst by 2.5. It moved those 15 cases' mean barriers by a mean of 0.16 eV (12% of their mean size). Going from the one k-point to the mesh moved 1309 barriers of voids and vacancies by a mean of 0.05 eV (5% of their mean size), and a 3×3×3 mesh then moved 16 voids' barriers by a mean of 0.02 eV (1% of their mean size). VASP's r²SCAN, on the same structures, differed from 23 barriers by a mean of 0.005 eV (0.5% of their mean size). The test of a top's order left 13 voids' barriers unchanged, 12 of them in metallic glasses. Three more, in trial cells of nitrides, gave no comparison, as the repeat found a lower start. No larger cell was tried.", "the_host": {"cells": "3 periodic cells with no surface, chosen from four or five for a low energy and no strong Bragg peak, though so small a cell can be partly ordered or demixed. Learned potentials quenched them from the melt (NEP89, under 1 GPa, at about 4 and 60 K/ps). The learned PET-MAD-S 1.6 annealed each briefly and kept whichever of 570 or more local disturbances, swaps of unlike atoms among them, lowered it, and r²SCAN relaxed it to about zero stress. Such a glass can still settle further, and a deposited film can be more porous, less pure or crystalline.", "atoms_in_a_cell": {"Si": 25, "Ta": 40, "W": 35}, "in_r²SCAN_without_spin": {"density_g_cm3": 14.7, "one_cell's_rough_bulk_modulus_GPa": 240, "states_at_the_Fermi_level_per_eV_and_atom": 0.52, "mean_Bader_charges_e": {"Si": -0.92, "Ta": 0.78, "W": -0.23}}}, "over_the_voids": {"solution_energy_eV": {"count": 6, "mean": {"r²SCAN": 0.78, "PBEsol": 0.54, "RPBE": 0.83}, "r²SCAN's_range": [0.0, 1.67], "r²SCAN's_standard_error": 0.27, "methods'_agreement_beyond_0.05_eV": {"on_each_member's_sign": {"agree": 4, "disagree": 2}, "on_each_pair's_order": {"agree": 13, "disagree": 0, "too_close_to_tell": 2}}}, "barrier_eV": {"count": 6, "mean": {"r²SCAN": 1.46, "PBEsol": 1.41, "RPBE": 1.28}, "r²SCAN's_range": [0.46, 3.5], "r²SCAN's_standard_error": 0.44, "methods'_agreement_beyond_0.05_eV": {"on_each_member's_sign": {"agree": 6, "disagree": 0}, "on_each_pair's_order": {"agree": 15, "disagree": 0}}}, "top_over_the_element_eV": {"count": 6, "mean": {"r²SCAN": 2.23, "PBEsol": 1.95, "RPBE": 2.11}, "r²SCAN's_range": [1.11, 4.56], "r²SCAN's_standard_error": 0.5, "methods'_agreement_beyond_0.05_eV": {"on_each_member's_sign": {"agree": 6, "disagree": 0}, "on_each_pair's_order": {"agree": 15, "disagree": 0}}}}, "voids": [{"cell": 1, "took_the_site_of_a_host_atom": "Si", "solution_energy_eV": {"r²SCAN": 0.0, "PBEsol": -0.09, "RPBE": 0.16}, "barrier_eV": {"r²SCAN": 1.11, "PBEsol": 0.93, "RPBE": 0.91}, "top_over_the_element_eV": {"r²SCAN": 1.11, "PBEsol": 0.84, "RPBE": 1.07}, "end_over_start_eV": {"r²SCAN": 1.02, "PBEsol": 0.85, "RPBE": 0.78}, "log10_of_the_hop's_rate_per_s": {"100 °C": {"r²SCAN": -2.1, "PBEsol": 0.3, "RPBE": 0.7, "spread": 2.8}, "400 °C": {"r²SCAN": 4.8, "PBEsol": 6.2, "RPBE": 6.4, "spread": 1.6}}, "in_r²SCAN": {"start's_distance_from_the_void_Å": 1.5, "at_the_start": {"neighbours": {"Si": {"count": 1, "shortest_Å": 2.41, "mean_Å": 2.41}, "Ta": {"count": 5, "shortest_Å": 2.55, "mean_Å": 2.84}, "W": {"count": 2, "shortest_Å": 2.56, "mean_Å": 2.65}}, "charge_e": -0.64, "volume_Å³": 17.4, "moment_μB": 0.0, "atoms_near": "Si -2.09 -1.17 0.27; Ta 1.50 -0.21 -2.05; W -2.22 1.27 0.10; Ta 2.35 0.61 1.02; W -0.61 1.78 -2.00; Ta -0.57 -0.16 2.69; Ta -1.91 -0.66 -2.20; Si 1.10 2.81 0.13; Si 1.82 -2.49 -0.88; Ta -0.67 -3.15 -0.69; Si -0.55 -2.77 1.90"}, "host_atoms_displaced_over_1_Å_at_the_start": {"Si": 1}, "rise_in_the_cell's_pressure_on_insertion_GPa": 2.14, "estimated_change_at_a_relaxed_volume_eV": {"solution_energy": -0.1, "barrier": 0.0}, "at_the_top": {"neighbours": {"Si": {"count": 2, "shortest_Å": 2.36, "mean_Å": 2.41}, "Ta": {"count": 3, "shortest_Å": 2.56, "mean_Å": 2.61}, "W": {"count": 3, "shortest_Å": 2.43, "mean_Å": 2.62}}, "charge_e": -0.92, "volume_Å³": 15.6, "moment_μB": 0.0, "atoms_near": "Si 1.53 1.63 -0.78; W -2.15 -0.75 -0.85; Si -0.05 -2.27 -0.95; W 1.31 0.96 1.96; Ta -0.45 -1.79 1.78; Ta -1.09 2.31 -0.43; Ta 2.48 -1.00 0.02; Si -2.33 0.64 1.40; W -0.38 0.06 -2.85; W -1.00 2.57 2.25"}, "moving_most_across_the_top": "Si, 2.8 Å from the guest", "at_the_end": {"neighbours": {"Si": {"count": 3, "shortest_Å": 2.38, "mean_Å": 2.58}, "Ta": {"count": 3, "shortest_Å": 2.53, "mean_Å": 2.63}, "W": {"count": 4, "shortest_Å": 2.51, "mean_Å": 2.77}}, "charge_e": -0.78, "volume_Å³": 15.5, "moment_μB": 0.0}, "jump_Å": 2.33, "neighbours_left_behind": 3, "other_atoms_that_moved_over_1_Å": ["Si 2.0"], "band": [[0.0, 0.0], [0.4, 0.12], [0.8, 0.4], [1.1, 0.87], [1.4, 1.05], [1.6, 0.96], [1.8, 1.02], [1.9, 1.11], [2.0, 1.07], [2.3, 1.01]], "other_bands'_tops_eV": ["3.09", "4.44 (unfinished)", "4.79 (unfinished)"], "moved_with_spin": false, "rise_in_the_cell's_pressure_from_start_to_top_GPa": -0.04}}, {"cell": 1, "solution_energy_eV": {"r²SCAN": 1.67, "PBEsol": 1.39, "RPBE": 1.66}, "barrier_eV": {"r²SCAN": 0.73, "PBEsol": 0.77}, "top_over_the_element_eV": {"r²SCAN": 2.4, "PBEsol": 2.16, "RPBE": 2.24}, "end_over_start_eV": {"r²SCAN": -1.05, "PBEsol": -1.04, "RPBE": -1.08}, "log10_of_the_hop's_rate_per_s": {"100 °C": {"r²SCAN": 3.0, "PBEsol": 2.5, "RPBE": 5.0, "spread": 2.5}, "400 °C": {"r²SCAN": 7.7, "PBEsol": 7.4, "RPBE": 8.8, "spread": 1.4}}, "in_r²SCAN": {"start's_distance_from_the_void_Å": 0.6, "at_the_start": {"neighbours": {"Si": {"count": 3, "shortest_Å": 2.28, "mean_Å": 2.42}, "Ta": {"count": 4, "shortest_Å": 2.5, "mean_Å": 2.79}, "W": {"count": 4, "shortest_Å": 2.69, "mean_Å": 2.82}}, "charge_e": -0.73, "volume_Å³": 15.1, "moment_μB": 0.0, "atoms_near": "Si 0.17 -1.44 1.76; Si -0.87 -1.37 -1.76; Ta 1.48 1.51 -1.34; Si -0.32 2.53 0.40; W -2.04 0.93 1.48; Ta -1.65 1.27 -1.78; W -2.31 -1.52 0.48; W 0.45 1.14 2.54; Ta 2.66 -0.70 1.10; Ta 0.65 -2.88 -0.33; W 2.02 -1.15 -1.85; Si 2.50 1.91 1.10; W 0.11 0.01 -3.59"}, "host_atoms_displaced_over_1_Å_at_the_start": {}, "rise_in_the_cell's_pressure_on_insertion_GPa": 1.73, "estimated_change_at_a_relaxed_volume_eV": {"solution_energy": -0.06, "barrier": -0.11}, "at_the_top": {"neighbours": {"Si": {"count": 1, "shortest_Å": 2.32, "mean_Å": 2.32}, "Ta": {"count": 6, "shortest_Å": 2.45, "mean_Å": 2.98}, "W": {"count": 2, "shortest_Å": 2.44, "mean_Å": 2.49}}, "charge_e": -0.78, "volume_Å³": 16.6, "moment_μB": 0.0, "atoms_near": "Si -2.22 -0.59 -0.32; W 2.35 -0.64 -0.13; Ta 0.62 2.37 0.13; Ta -0.34 -2.30 0.91; W -0.98 0.66 -2.24; Si -0.89 -0.41 2.70; Ta 1.68 0.01 2.50; Ta 2.13 1.21 -2.20; Ta -0.80 -2.49 -2.00; Ta -2.53 2.09 -0.50"}, "moving_most_across_the_top": "the guest", "at_the_end": {"neighbours": {"Si": {"count": 1, "shortest_Å": 2.5, "mean_Å": 2.5}, "Ta": {"count": 4, "shortest_Å": 2.62, "mean_Å": 2.63}, "W": {"count": 4, "shortest_Å": 2.45, "mean_Å": 2.53}}, "charge_e": -0.99, "volume_Å³": 14.9, "moment_μB": 0.0}, "jump_Å": 3.13, "neighbours_left_behind": 7, "other_atoms_that_moved_over_1_Å": ["W 1.6", "W 1.2"], "band": [[0.0, 0.0], [0.0, 0.15], [0.0, 0.43], [0.0, 0.42], [0.3, 0.52], [1.1, 0.51], [1.8, 0.78], [2.6, -0.18], [3.2, -1.03], [3.2, -0.92], [3.1, -0.97]], "band's_warnings": ["neb_end_point"], "other_bands'_tops_eV": ["0.78", "0.81", "1.53", "1.09 (unfinished)", "1.10 (unfinished)"], "moved_with_spin": false, "rise_in_the_cell's_pressure_from_start_to_top_GPa": 1.11}}, {"cell": 2, "solution_energy_eV": {"r²SCAN": 0.6, "PBEsol": 0.39, "RPBE": 0.64}, "barrier_eV": {"r²SCAN": 1.57, "PBEsol": 1.47, "RPBE": 1.33}, "top_over_the_element_eV": {"r²SCAN": 2.17, "PBEsol": 1.86, "RPBE": 1.97}, "end_over_start_eV": {"r²SCAN": 1.02, "PBEsol": 1.01, "RPBE": 0.91}, "log10_of_the_hop's_rate_per_s": {"100 °C": {"r²SCAN": -8.3, "PBEsol": -7.0, "RPBE": -5.1, "spread": 3.2}, "400 °C": {"r²SCAN": 1.4, "PBEsol": 2.1, "RPBE": 3.2, "spread": 1.8}}, "in_r²SCAN": {"start's_distance_from_the_void_Å": 0.3, "at_the_start": {"neighbours": {"Si": {"count": 2, "shortest_Å": 2.47, "mean_Å": 2.47}, "Ta": {"count": 4, "shortest_Å": 2.52, "mean_Å": 2.6}, "W": {"count": 2, "shortest_Å": 2.52, "mean_Å": 2.56}}, "charge_e": -0.94, "volume_Å³": 15.7, "moment_μB": 0.0, "atoms_near": "Si -0.76 1.61 -1.71; Si -1.95 -1.16 0.98; Ta 1.85 0.58 -1.61; W -1.32 1.37 1.66; Ta 0.72 -0.77 2.31; W 1.34 2.00 0.96; Ta 0.31 -2.53 -0.53; Ta -1.70 -0.88 -1.97; W 3.21 0.05 0.75; Si 0.61 -1.46 -2.98; Ta -3.08 1.63 -0.55; Si 2.42 -2.40 0.99"}, "host_atoms_displaced_over_1_Å_at_the_start": {}, "rise_in_the_cell's_pressure_on_insertion_GPa": 1.96, "estimated_change_at_a_relaxed_volume_eV": {"solution_energy": -0.08, "barrier": -0.07}, "at_the_top": {"neighbours": {"Si": {"count": 1, "shortest_Å": 2.55, "mean_Å": 2.55}, "Ta": {"count": 5, "shortest_Å": 2.5, "mean_Å": 2.73}, "W": {"count": 2, "shortest_Å": 2.49, "mean_Å": 2.85}}, "charge_e": -0.71, "volume_Å³": 17.1, "moment_μB": 0.0, "atoms_near": "W -0.29 1.55 1.92; Ta -0.91 -0.71 -2.22; Si 0.08 1.77 -1.84; Ta 1.50 -0.54 2.10; Ta 1.10 -2.31 -0.64; Si -1.37 -0.72 2.34; Ta -2.18 1.80 -0.53; Ta 2.50 0.68 -1.55; W 2.18 2.24 0.80; Ta -3.24 -0.99 -0.61; W -1.48 -3.23 -0.44"}, "moving_most_across_the_top": "the guest", "at_the_end": {"neighbours": {"Si": {"count": 1, "shortest_Å": 2.42, "mean_Å": 2.42}, "Ta": {"count": 7, "shortest_Å": 2.62, "mean_Å": 2.89}, "W": {"count": 3, "shortest_Å": 2.63, "mean_Å": 2.8}}, "charge_e": -0.84, "volume_Å³": 17.1, "moment_μB": 0.0}, "jump_Å": 2.06, "neighbours_left_behind": 3, "other_atoms_that_moved_over_1_Å": ["Si 2.0", "Ta 1.5"], "band": [[0.0, 0.0], [0.2, 0.03], [0.4, 0.22], [0.4, 0.54], [0.4, 0.87], [0.4, 1.3], [0.6, 1.53], [0.8, 1.56], [1.4, 1.46], [1.9, 1.15], [2.1, 1.04]], "other_bands'_tops_eV": ["2.80", "2.60 (unfinished)", "3.31 (unfinished)"], "moved_with_spin": false, "rise_in_the_cell's_pressure_from_start_to_top_GPa": 0.68}}, {"cell": 2, "took_the_site_of_a_host_atom": "Si", "solution_energy_eV": {"r²SCAN": 1.06, "PBEsol": 0.82, "RPBE": 0.99}, "barrier_eV": {"r²SCAN": 3.5, "PBEsol": 3.4, "RPBE": 3.27}, "top_over_the_element_eV": {"r²SCAN": 4.56, "PBEsol": 4.22, "RPBE": 4.26}, "end_over_start_eV": {"r²SCAN": 2.26, "PBEsol": 2.22, "RPBE": 2.15}, "log10_of_the_hop's_rate_per_s": {"100 °C": {"r²SCAN": -34.3, "PBEsol": -33.0, "RPBE": -31.2, "spread": 3.1}, "400 °C": {"r²SCAN": -13.0, "PBEsol": -12.3, "RPBE": -11.3, "spread": 1.7}}, "in_r²SCAN": {"start's_distance_from_the_void_Å": 1.9, "at_the_start": {"neighbours": {"Ta": {"count": 7, "shortest_Å": 2.67, "mean_Å": 2.79}, "W": {"count": 2, "shortest_Å": 2.7, "mean_Å": 2.75}}, "charge_e": -1.01, "volume_Å³": 18.5, "moment_μB": 0.0, "atoms_near": "Ta 0.45 -0.12 2.63; Ta -2.09 -0.80 -1.49; Ta -0.05 1.90 -1.91; W 0.22 2.32 1.37; Ta 2.54 0.90 -0.50; Ta -1.71 -1.70 1.33; W 0.03 -2.67 -0.83; Ta 1.96 -1.91 1.15; Ta -2.43 1.81 -0.22; Si 1.71 0.21 -2.84; W 2.54 -1.84 -1.53"}, "host_atoms_displaced_over_1_Å_at_the_start": {"Si": 4}, "rise_in_the_cell's_pressure_on_insertion_GPa": 2.25, "estimated_change_at_a_relaxed_volume_eV": {"solution_energy": -0.11, "barrier": -0.1}, "at_the_top": {"neighbours": {"Si": {"count": 2, "shortest_Å": 2.37, "mean_Å": 2.51}, "Ta": {"count": 4, "shortest_Å": 2.38, "mean_Å": 2.55}, "W": {"count": 1, "shortest_Å": 2.39, "mean_Å": 2.39}}, "charge_e": -0.86, "volume_Å³": 16.0, "moment_μB": 0.0, "atoms_near": "Si -0.30 2.31 -0.46; Ta -2.34 0.41 0.10; W 0.19 -1.46 -1.88; Ta 2.35 -0.51 0.26; Ta 0.68 1.31 1.99; Si 0.06 -2.60 0.51; Ta -1.06 0.96 -2.55; Si 1.08 -1.17 2.59; Si -2.67 -1.15 -1.86; W -1.63 -1.75 2.49; Ta 2.38 2.35 -1.33"}, "moving_most_across_the_top": "the guest", "at_the_end": {"neighbours": {"Si": {"count": 2, "shortest_Å": 2.36, "mean_Å": 2.4}, "Ta": {"count": 3, "shortest_Å": 2.41, "mean_Å": 2.53}, "W": {"count": 2, "shortest_Å": 2.53, "mean_Å": 2.57}}, "charge_e": -0.98, "volume_Å³": 16.0, "moment_μB": 0.0}, "jump_Å": 2.82, "neighbours_left_behind": 5, "other_atoms_that_moved_over_1_Å": ["Si 4.3", "Si 1.0", "Si 1.0"], "band": [[0.0, 0.0], [0.2, 0.67], [0.2, 0.94], [0.5, 0.69], [0.7, 0.21], [0.9, 1.84], [1.0, 2.42], [1.8, 3.45], [2.6, 2.71], [2.8, 2.32], [2.8, 2.12]], "other_bands'_tops_eV": ["5.04 (unfinished)", "5.14 (unfinished)", "5.35 (unfinished)", "5.43 (unfinished)", "6.00 (unfinished)"], "moved_with_spin": false, "rise_in_the_cell's_pressure_from_start_to_top_GPa": 0.87}}, {"cell": 3, "solution_energy_eV": {"r²SCAN": 0.12, "PBEsol": -0.13, "RPBE": 0.28}, "barrier_eV": {"r²SCAN": 1.37, "PBEsol": 1.39, "RPBE": 1.19}, "top_over_the_element_eV": {"r²SCAN": 1.49, "PBEsol": 1.26, "RPBE": 1.47}, "end_over_start_eV": {"r²SCAN": 0.72, "PBEsol": 0.81, "RPBE": 0.61}, "log10_of_the_hop's_rate_per_s": {"100 °C": {"r²SCAN": -5.6, "PBEsol": -5.9, "RPBE": -3.2, "spread": 2.7}, "400 °C": {"r²SCAN": 2.9, "PBEsol": 2.7, "RPBE": 4.2, "spread": 1.5}}, "host_settled_in_another_run_by_eV": {"r²SCAN": 0.33}, "in_r²SCAN": {"start's_distance_from_the_void_Å": 1.0, "at_the_start": {"neighbours": {"Si": {"count": 1, "shortest_Å": 2.42, "mean_Å": 2.42}, "Ta": {"count": 5, "shortest_Å": 2.52, "mean_Å": 2.68}, "W": {"count": 2, "shortest_Å": 2.9, "mean_Å": 2.92}}, "charge_e": -0.89, "volume_Å³": 17.7, "moment_μB": 0.0, "atoms_near": "Si 1.04 2.13 0.50; Ta 1.42 0.81 -1.92; Ta -2.48 0.07 0.60; Ta 0.27 -1.79 1.92; Ta 0.17 -2.56 -0.83; W 2.66 -1.13 0.26; W -1.37 0.20 -2.60; Ta -0.48 1.39 2.62; Si 1.85 0.22 2.64; Si -2.38 -1.86 -1.37; Si -2.25 2.11 -1.41"}, "host_atoms_displaced_over_1_Å_at_the_start": {"Si": 1, "Ta": 1}, "rise_in_the_cell's_pressure_on_insertion_GPa": 1.34, "estimated_change_at_a_relaxed_volume_eV": {"solution_energy": -0.06, "barrier": -0.07}, "at_the_top": {"neighbours": {"Si": {"count": 1, "shortest_Å": 2.52, "mean_Å": 2.52}, "Ta": {"count": 5, "shortest_Å": 2.43, "mean_Å": 2.56}}, "charge_e": -1.02, "volume_Å³": 18.3, "moment_μB": 0.0, "atoms_near": "Ta -1.79 1.62 -0.24; Ta 1.47 -0.90 1.77; Si -1.02 -0.41 -2.27; Ta 1.48 -1.63 -1.33; Ta 1.51 1.35 -1.74; Ta -1.60 -1.70 1.31; Si -0.60 0.30 2.93; Ta 0.51 2.54 2.28; Ta -0.98 -3.10 -1.20"}, "moving_most_across_the_top": "the guest", "at_the_end": {"neighbours": {"Si": {"count": 1, "shortest_Å": 2.32, "mean_Å": 2.32}, "Ta": {"count": 6, "shortest_Å": 2.45, "mean_Å": 2.57}, "W": {"count": 2, "shortest_Å": 3.03, "mean_Å": 3.15}}, "charge_e": -1.29, "volume_Å³": 17.0, "moment_μB": 0.0}, "jump_Å": 2.38, "neighbours_left_behind": 4, "other_atoms_that_moved_over_1_Å": ["Ta 1.7", "Si 1.5", "Ta 1.1"], "band": [[0.0, 0.0], [0.1, 0.3], [0.3, 0.46], [0.4, 0.52], [0.6, 0.73], [1.1, 1.16], [1.5, 1.45], [1.9, 1.27], [2.2, 0.96], [2.4, 0.85]], "other_bands'_tops_eV": ["1.46", "1.52", "1.52", "2.04 (unfinished)", "2.65 (unfinished)"], "moved_with_spin": false, "rise_in_the_cell's_pressure_from_start_to_top_GPa": 0.85}}, {"cell": 3, "doubts": ["Some of these results are doubtful; see the notes after them."], "solution_energy_eV": {"r²SCAN": 1.23, "PBEsol": 0.84, "RPBE": 1.25}, "barrier_eV": {"r²SCAN": 0.46, "PBEsol": 0.52, "RPBE": 0.43}, "top_over_the_element_eV": {"r²SCAN": 1.69, "PBEsol": 1.36, "RPBE": 1.68}, "end_over_start_eV": {"r²SCAN": 0.12, "PBEsol": 0.34, "RPBE": 0.16}, "log10_of_the_hop's_rate_per_s": {"100 °C": {"r²SCAN": 6.7, "PBEsol": 5.8, "RPBE": 7.1, "spread": 1.3}, "400 °C": {"r²SCAN": 9.7, "PBEsol": 9.2, "RPBE": 9.9, "spread": 0.7}}, "host_settled_by_eV": {"r²SCAN": 0.33}, "in_r²SCAN": {"start's_distance_from_the_void_Å": 0.8, "at_the_start": {"neighbours": {"Si": {"count": 3, "shortest_Å": 2.47, "mean_Å": 2.61}, "Ta": {"count": 3, "shortest_Å": 2.51, "mean_Å": 2.59}, "W": {"count": 3, "shortest_Å": 2.63, "mean_Å": 2.69}}, "charge_e": -0.77, "volume_Å³": 15.9, "moment_μB": 0.0, "atoms_near": "Si 0.76 -1.24 -1.99; Ta -0.36 1.26 -2.14; Ta -1.58 -0.89 1.75; W -1.31 2.11 0.86; W 2.31 0.88 -0.96; Si 0.86 -0.65 2.44; Si 1.12 1.77 1.68; Ta 1.48 -2.26 0.50; W -1.95 -1.11 -1.65; Ta -3.48 0.72 -0.23"}, "host_atoms_displaced_over_1_Å_at_the_start": {"Si": 1}, "rise_in_the_cell's_pressure_on_insertion_GPa": 1.41, "estimated_change_at_a_relaxed_volume_eV": {"solution_energy": -0.06, "barrier": -0.01}, "at_the_top": {"neighbours": {"Si": {"count": 3, "shortest_Å": 2.31, "mean_Å": 2.49}, "Ta": {"count": 4, "shortest_Å": 2.51, "mean_Å": 2.7}, "W": {"count": 2, "shortest_Å": 2.57, "mean_Å": 2.71}}, "charge_e": -0.89, "volume_Å³": 16.2, "moment_μB": 0.0, "atoms_near": "Si 0.89 -0.67 -2.02; Si 0.70 2.11 1.09; Ta -1.59 -0.16 1.93; W -2.02 -0.43 -1.54; Ta 1.72 -1.86 0.72; Ta -0.34 1.80 -1.91; Si 0.97 -0.01 2.50; W 2.28 1.45 -0.90; Ta -1.25 -2.75 0.02; W -1.58 2.77 0.91"}, "moving_most_across_the_top": "Si, 2.5 Å from the guest", "at_the_end": {"neighbours": {"Si": {"count": 1, "shortest_Å": 2.72, "mean_Å": 2.72}, "Ta": {"count": 5, "shortest_Å": 2.48, "mean_Å": 2.67}, "W": {"count": 2, "shortest_Å": 2.59, "mean_Å": 2.61}}, "charge_e": -1.0, "volume_Å³": 17.3, "moment_μB": 0.0}, "jump_Å": 2.48, "neighbours_left_behind": 5, "other_atoms_that_moved_over_1_Å": ["Si 1.3", "Ta 1.0"], "band": [[0.0, 0.0], [0.2, 0.2], [0.6], [1.0, 0.48], [1.4, 0.45], [1.7, 0.29], [2.0, 0.36], [2.3, 0.06], [2.5, -0.08], [2.5, 0.36], [2.5, 0.28]], "band's_warnings": ["neb_end_point"], "other_bands'_tops_eV": ["0.58", "0.58", "1.89", "0.88 (unfinished)"], "moved_with_spin": false, "rise_in_the_cell's_pressure_from_start_to_top_GPa": 0.14}, "notes_on_the_results": {"doubts": ["The host settled by 0.3 eV around this guest, so its cell is no longer quite the one that other guests met."]}}], "run_times": ["a search for paths on the learned potential PET-MAD-S 1.6 (101 atoms): 2,804 s on 16 vCPUs (Intel Xeon).", "r²SCAN relaxations and elastic bands in our DFT code, for a guest in a void, 15 runs (101 atoms): 36 to 138 s each on one H100.", "searches for saddles and their ends with a learned potential, and not DFT, 7 runs (101 atoms): 53 to 123 s each on one shared H100.", "a search for paths on the learned potential PET-MAD-S 1.6, 2 runs (101 atoms): 1,562 to 2,497 s each on 4 vCPUs (AMD EPYC).", "searches for lower electronic states, and single points in r²SCAN, PBEsol and RPBE, in our DFT code, 8 runs (100 to 101 atoms): 44 to 127 s each on one H100.", "r²SCAN relaxation of an element's crystal in our DFT code (2 atoms): 7 s on 8 vCPUs (AMD EPYC).", "PBEsol relaxation of an element's crystal in our DFT code (2 atoms): 6 s on 8 vCPUs (AMD EPYC).", "RPBE relaxation of an element's crystal in our DFT code (2 atoms): 7 s on 8 vCPUs (AMD EPYC).", "searches for lower electronic states, and single points in r²SCAN, PBEsol and RPBE, in our DFT code, 2 runs (100 atoms): 38 to 43 s each on one H200."]}